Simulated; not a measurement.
{"material": "amorphous Ti₀.₈Sc₀.₂O₁.₉ on GaN", "family": "amorphous insulators on GaN and silicon carbide", "design": {"channel": "GaN", "host": "Ti", "guest": "Sc", "share": 0.2, "nitrogen": 0}, "what": "one periodic stack of amorphous Ti₀.₈Sc₀.₂O₁.₉ and GaN(0001), with two interfaces", "formula": "Ga120Sc8Ti32H18N120O85", "method": "Quenched from the melt with the learned potential PET-MAD, and partly relaxed in r²SCAN with the channel's inner planes held. The barriers use this stack's line-up, HSE06 edges for the channel, and dielectric-dependent PBE0 edges for the vibrating glass. The channel is two mirrored halves, whose backs are capped with hydrogen and face each other across a gap.", "check_against_measurements": {"summary": "Barriers for holes were compared with 18 photoemission values from three groups, mostly of simple oxides on GaN. A change of insulator within one group's values was 0.63 eV off, against 1.03 eV for predicting no change, but among the metal oxides alone it was hardly better than predicting no change. Barriers for electrons failed the same check (1.6 eV off, no better than no change), and oxynitrides, the interface's own dipole and the other properties are unchecked.", "properties": {"barrier for holes": {"bar": "missed, with an error in a change of 0.63 eV, where 0.5 was allowed and predicting no change gives 1.03", "least_change_taken_as_resolved": "0.65 eV"}}, "failed": {"barrier for electrons": "an error in a change of 1.63 eV, against a bar of 0.50 and 1.60 for predicting no change"}}, "known_limit": "Against 12 measured cases on GaN and SiC, ten of this method's conduction edges were within about 0.8 eV, as often high as low. MgO's was about 3 eV too low, and that of an oxide of Al and Ti 1.5 eV too high. So a change in the barrier for electrons between insulators was no better than predicting none.", "caveats": ["By our own rule, a cell is partly crystallised if its cations' strongest Bragg peak is over half a perfect crystal's. Glassy ones have 0.15 to 0.4 of it, and some lie between.", "The hybrid's gaps of these glasses can miss those of real films by about 2 eV either way. Silica's is 9.9 eV against a measured 8.9 (Afanas'ev and Stesmans, 2000), and MgO's barriers on GaN are 2.3 eV for holes and 0.1 for electrons, against a measured 1.2 and 2.8 (Supardan and colleagues, 2019)."], "against_photoemission": "This very pair wasn't compared. In the check's TiO₂ on GaN, the insulator's conduction edge over the channel's valence edge is 0.53 eV above one group's measured value, and the barrier for holes is 0.34 eV above one group's measured value. This design may miss by another amount.", "quench_ps": 13.8, "partly_crystallised": false, "strongest_bragg_peak_of_the_cations": 0.333, "barriers_ev": {"electrons": 0.25, "holes": 1.367}, "r2scan_gap_at_one_k_point_ev": 2.118, "largest_force_left_ev_angstrom": 0.107, "structure_from_learned_potential": {"lattice_angstrom": [[9.567, 5.524, 0.0], [-9.567, 5.524, 0.0], [0.0, 0.0, 45.771]], "sites_fractional": [["Ga", 0.0012, 0.505, 0.6117], ["Ga", 0.1672, 0.8381, 0.6119], ["Ga", 0.0015, 0.0025, 0.6132], ["Ga", 0.1673, 0.3419, 0.6152], ["Ga", 0.3324, 0.6708, 0.6125], ["Ga", 0.3328, 0.1705, 0.6124], ["Ga", 0.4946, 0.4989, 0.6147], ["Ga", 0.6673, 0.8401, 0.6136], ["Ga", 0.4994, 0.0063, 0.612], ["Ga", 0.6648, 0.3366, 0.6099], ["Ga", 0.8321, 0.6708, 0.6139], ["Ga", 0.8341, 0.1728, 0.6137], ["N", 0.1668, 0.6717, 0.598], ["N", 0.3329, 0.0053, 0.5977], ["N", 0.1664, 0.1741, 0.6], ["N", 0.3325, 0.5049, 0.5992], ["N", 0.4999, 0.8382, 0.5992], ["N", 0.4971, 0.3369, 0.5978], ["N", 0.6626, 0.6688, 0.6007], ["N", 0.8361, 0.006, 0.5998], ["N", 0.6679, 0.1692, 0.5983], ["N", 0.8335, 0.5048, 0.5992], ["N", 0.9984, 0.8345, 0.5987], ["N", 0.0006, 0.3368, 0.5991], ["Ga", 0.1671, 0.6675, 0.556], ["Ga", 0.3333, 0.0008, 0.5558], ["Ga", 0.1667, 0.1682, 0.557], ["Ga", 0.3331, 0.5002, 0.5568], ["Ga", 0.4999, 0.8337, 0.5565], ["Ga", 0.4988, 0.3338, 0.5559], ["Ga", 0.6655, 0.6664, 0.5573], ["Ga", 0.834, 0.001, 0.5568], ["Ga", 0.6671, 0.1664, 0.556], ["Ga", 0.834, 0.5013, 0.5563], ["Ga", 0.9997, 0.8333, 0.5563], ["Ga", 0.0006, 0.3334, 0.5566], ["N", 0.0, 0.5, 0.5423], ["N", 0.1667, 0.8333, 0.5423], ["N", 0.0, 0.0, 0.5423], ["N", 0.1667, 0.3333, 0.5423], ["N", 0.3333, 0.6667, 0.5423], ["N", 0.3333, 0.1667, 0.5423], ["N", 0.5, 0.5, 0.5423], ["N", 0.6667, 0.8333, 0.5423], ["N", 0.5, 0.0, 0.5423], ["N", 0.6667, 0.3333, 0.5423], ["N", 0.8333, 0.6667, 0.5423], ["N", 0.8333, 0.1667, 0.5423], ["Ga", 0.0, 0.5, 0.4995], ["Ga", 0.1667, 0.8333, 0.4995], ["Ga", 0.0, 0.0, 0.4995], ["Ga", 0.1667, 0.3333, 0.4995], ["Ga", 0.3333, 0.6667, 0.4995], ["Ga", 0.3333, 0.1667, 0.4995], ["Ga", 0.5, 0.5, 0.4995], ["Ga", 0.6667, 0.8333, 0.4995], ["Ga", 0.5, 0.0, 0.4995], ["Ga", 0.6667, 0.3333, 0.4995], ["Ga", 0.8333, 0.6667, 0.4995], ["Ga", 0.8333, 0.1667, 0.4995], ["N", 0.1667, 0.6667, 0.4855], ["N", 0.3333, 1.0, 0.4855], ["N", 0.1667, 0.1667, 0.4855], ["N", 0.3333, 0.5, 0.4855], ["N", 0.5, 0.8333, 0.4855], ["N", 0.5, 0.3333, 0.4855], ["N", 0.6667, 0.6667, 0.4855], ["N", 0.8333, 1.0, 0.4855], ["N", 0.6667, 0.1667, 0.4855], ["N", 0.8333, 0.5, 0.4855], ["N", 0.0, 0.8333, 0.4855], ["N", 1.0, 0.3333, 0.4855], ["Ga", 0.1667, 0.6667, 0.4428], ["Ga", 0.3333, 1.0, 0.4428], ["Ga", 0.1667, 0.1667, 0.4428], ["Ga", 0.3333, 0.5, 0.4428], ["Ga", 0.5, 0.8333, 0.4428], ["Ga", 0.5, 0.3333, 0.4428], ["Ga", 0.6667, 0.6667, 0.4428], ["Ga", 0.8333, 1.0, 0.4428], ["Ga", 0.6667, 0.1667, 0.4428], ["Ga", 0.8333, 0.5, 0.4428], ["Ga", 0.0, 0.8333, 0.4428], ["Ga", 1.0, 0.3333, 0.4428], ["N", 0.0, 0.5, 0.4288], ["N", 0.1667, 0.8333, 0.4288], ["N", 0.0, 0.0, 0.4288], ["N", 0.1667, 0.3333, 0.4288], ["N", 0.3333, 0.6667, 0.4288], ["N", 0.3333, 0.1667, 0.4288], ["N", 0.5, 0.5, 0.4288], ["N", 0.6667, 0.8333, 0.4288], ["N", 0.5, 0.0, 0.4288], ["N", 0.6667, 0.3333, 0.4288], ["N", 0.8333, 0.6667, 0.4288], ["N", 0.8333, 0.1667, 0.4288], ["Ga", 0.0, 0.5, 0.386], ["Ga", 0.1667, 0.8333, 0.386], ["Ga", 0.0, 0.0, 0.386], ["Ga", 0.1667, 0.3333, 0.386], ["Ga", 0.3333, 0.6667, 0.386], ["Ga", 0.3333, 0.1667, 0.386], ["Ga", 0.5, 0.5, 0.386], ["Ga", 0.6667, 0.8333, 0.386], ["Ga", 0.5, 0.0, 0.386], ["Ga", 0.6667, 0.3333, 0.386], ["Ga", 0.8333, 0.6667, 0.386], ["Ga", 0.8333, 0.1667, 0.386], ["N", 0.1667, 0.6667, 0.372], ["N", 0.3333, 1.0, 0.372], ["N", 0.1667, 0.1667, 0.372], ["N", 0.3333, 0.5, 0.372], ["N", 0.5, 0.8333, 0.372], ["N", 0.5, 0.3333, 0.372], ["N", 0.6667, 0.6667, 0.372], ["N", 0.8333, 1.0, 0.372], ["N", 0.6667, 0.1667, 0.372], ["N", 0.8333, 0.5, 0.372], ["N", 0.0, 0.8333, 0.372], ["N", 1.0, 0.3333, 0.372], ["H", 0.3333, 1.0, 0.3498], ["H", 0.1667, 0.1667, 0.3498], ["H", 0.3333, 0.5, 0.3498], ["H", 0.5, 0.8333, 0.3498], ["H", 0.6667, 0.6667, 0.3498], ["H", 0.6667, 0.1667, 0.3498], ["H", 0.8333, 0.5, 0.3498], ["H", 0.0, 0.8333, 0.3498], ["H", 1.0, 0.3333, 0.3498], ["Ga", 0.002, 0.4933, 0.9968], ["Ga", 0.1636, 0.8265, 0.0019], ["Ga", 0.9963, 0.9918, 0.0005], ["Ga", 0.1704, 0.3318, 0.0002], ["Ga", 0.3331, 0.6636, 0.9989], ["Ga", 0.3339, 0.1624, 0.0005], ["Ga", 0.4999, 0.4982, 0.0014], ["Ga", 0.6662, 0.8317, 0.0016], ["Ga", 0.5006, 0.9983, 0.0001], ["Ga", 0.6705, 0.33, 0.9986], ["Ga", 0.831, 0.6625, 0.0002], ["Ga", 0.8378, 0.1602, 0.0004], ["N", 0.1635, 0.6594, 0.0137], ["N", 0.3315, 0.9955, 0.0141], ["N", 0.1657, 0.161, 0.0132], ["N", 0.3347, 0.4987, 0.0149], ["N", 0.4981, 0.8316, 0.0138], ["N", 0.5035, 0.3297, 0.0138], ["N", 0.6664, 0.6644, 0.0142], ["N", 0.8338, 0.9956, 0.0156], ["N", 0.6712, 0.1651, 0.0134], ["N", 0.8357, 0.4961, 0.0123], ["N", 0.9965, 0.8272, 0.0153], ["N", 0.0024, 0.3296, 0.0136], ["Ga", 0.1659, 0.6647, 0.0562], ["Ga", 0.3332, 0.9995, 0.0568], ["Ga", 0.1664, 0.166, 0.0563], ["Ga", 0.3334, 0.5002, 0.0569], ["Ga", 0.4992, 0.8329, 0.0565], ["Ga", 0.501, 0.3329, 0.0565], ["Ga", 0.667, 0.6665, 0.0569], ["Ga", 0.8337, 0.9999, 0.0573], ["Ga", 0.6676, 0.1669, 0.0563], ["Ga", 0.8343, 0.4993, 0.0558], ["Ga", 0.9993, 0.8326, 0.0571], ["Ga", 0.0005, 0.3335, 0.0562], ["N", 0.0, 0.5, 0.0707], ["N", 0.1667, 0.8333, 0.0707], ["N", 0.0, 0.0, 0.0707], ["N", 0.1667, 0.3333, 0.0707], ["N", 0.3333, 0.6667, 0.0707], ["N", 0.3333, 0.1667, 0.0707], ["N", 0.5, 0.5, 0.0707], ["N", 0.6667, 0.8333, 0.0707], ["N", 0.5, 0.0, 0.0707], ["N", 0.6667, 0.3333, 0.0707], ["N", 0.8333, 0.6667, 0.0707], ["N", 0.8333, 0.1667, 0.0707], ["Ga", 0.0, 0.5, 0.1135], ["Ga", 0.1667, 0.8333, 0.1135], ["Ga", 0.0, 0.0, 0.1135], ["Ga", 0.1667, 0.3333, 0.1135], ["Ga", 0.3333, 0.6667, 0.1135], ["Ga", 0.3333, 0.1667, 0.1135], ["Ga", 0.5, 0.5, 0.1135], ["Ga", 0.6667, 0.8333, 0.1135], ["Ga", 0.5, 0.0, 0.1135], ["Ga", 0.6667, 0.3333, 0.1135], ["Ga", 0.8333, 0.6667, 0.1135], ["Ga", 0.8333, 0.1667, 0.1135], ["N", 0.1667, 0.6667, 0.1275], ["N", 0.3333, 1.0, 0.1275], ["N", 0.1667, 0.1667, 0.1275], ["N", 0.3333, 0.5, 0.1275], ["N", 0.5, 0.8333, 0.1275], ["N", 0.5, 0.3333, 0.1275], ["N", 0.6667, 0.6667, 0.1275], ["N", 0.8333, 1.0, 0.1275], ["N", 0.6667, 0.1667, 0.1275], ["N", 0.8333, 0.5, 0.1275], ["N", 0.0, 0.8333, 0.1275], ["N", 1.0, 0.3333, 0.1275], ["Ga", 0.1667, 0.6667, 0.1702], ["Ga", 0.3333, 1.0, 0.1702], ["Ga", 0.1667, 0.1667, 0.1702], ["Ga", 0.3333, 0.5, 0.1702], ["Ga", 0.5, 0.8333, 0.1702], ["Ga", 0.5, 0.3333, 0.1702], ["Ga", 0.6667, 0.6667, 0.1702], ["Ga", 0.8333, 1.0, 0.1702], ["Ga", 0.6667, 0.1667, 0.1702], ["Ga", 0.8333, 0.5, 0.1702], ["Ga", 0.0, 0.8333, 0.1702], ["Ga", 1.0, 0.3333, 0.1702], ["N", 0.0, 0.5, 0.1842], ["N", 0.1667, 0.8333, 0.1842], ["N", 0.0, 0.0, 0.1842], ["N", 0.1667, 0.3333, 0.1842], ["N", 0.3333, 0.6667, 0.1842], ["N", 0.3333, 0.1667, 0.1842], ["N", 0.5, 0.5, 0.1842], ["N", 0.6667, 0.8333, 0.1842], ["N", 0.5, 0.0, 0.1842], ["N", 0.6667, 0.3333, 0.1842], ["N", 0.8333, 0.6667, 0.1842], ["N", 0.8333, 0.1667, 0.1842], ["Ga", 0.0, 0.5, 0.227], ["Ga", 0.1667, 0.8333, 0.227], ["Ga", 0.0, 0.0, 0.227], ["Ga", 0.1667, 0.3333, 0.227], ["Ga", 0.3333, 0.6667, 0.227], ["Ga", 0.3333, 0.1667, 0.227], ["Ga", 0.5, 0.5, 0.227], ["Ga", 0.6667, 0.8333, 0.227], ["Ga", 0.5, 0.0, 0.227], ["Ga", 0.6667, 0.3333, 0.227], ["Ga", 0.8333, 0.6667, 0.227], ["Ga", 0.8333, 0.1667, 0.227], ["N", 0.1667, 0.6667, 0.241], ["N", 0.3333, 1.0, 0.241], ["N", 0.1667, 0.1667, 0.241], ["N", 0.3333, 0.5, 0.241], ["N", 0.5, 0.8333, 0.241], ["N", 0.5, 0.3333, 0.241], ["N", 0.6667, 0.6667, 0.241], ["N", 0.8333, 1.0, 0.241], ["N", 0.6667, 0.1667, 0.241], ["N", 0.8333, 0.5, 0.241], ["N", 0.0, 0.8333, 0.241], ["N", 1.0, 0.3333, 0.241], ["H", 0.3333, 1.0, 0.2632], ["H", 0.1667, 0.1667, 0.2632], ["H", 0.3333, 0.5, 0.2632], ["H", 0.5, 0.8333, 0.2632], ["H", 0.6667, 0.6667, 0.2632], ["H", 0.6667, 0.1667, 0.2632], ["H", 0.8333, 0.5, 0.2632], ["H", 0.0, 0.8333, 0.2632], ["H", 1.0, 0.3333, 0.2632], ["O", 0.6544, 0.2115, 0.6987], ["Ti", 0.1575, 0.0051, 0.6773], ["O", 0.4812, 0.0991, 0.9033], ["O", 0.5781, 0.2225, 0.7978], ["O", 0.6756, 0.8563, 0.9617], ["O", 0.561, 0.3639, 0.8526], ["Sc", 0.4101, 0.2331, 0.7696], ["O", 0.2448, 0.049, 0.8621], ["O", 0.0361, 0.3288, 0.9066], ["O", 0.824, 0.6539, 0.9589], ["Sc", 0.4775, 0.4694, 0.8795], ["Ti", 0.6674, 0.9663, 0.8799], ["O", 0.0257, 0.1035, 0.8663], ["O", 0.7897, 0.0958, 0.7999], ["O", 0.2848, 0.4304, 0.7093], ["Ti", 0.8272, 0.0894, 0.7587], ["Ti", 0.8362, 0.2421, 0.6906], ["O", 0.8383, 0.2069, 0.6536], ["Sc", 0.8636, 0.2839, 0.9304], ["O", 0.7591, 0.5299, 0.7087], ["Ti", 0.367, 0.9771, 0.8747], ["O", 0.6381, 0.0062, 0.7509], ["O", 0.2053, 0.5461, 0.8342], ["O", 0.1995, 0.8611, 0.6517], ["O", 0.2862, 0.3292, 0.8556], ["O", 0.0308, 0.5154, 0.6515], ["O", 0.3303, 0.1622, 0.6537], ["O", 0.0313, 0.8281, 0.7012], ["O", 0.2453, 0.4502, 0.7717], ["O", 0.241, 0.8039, 0.8582], ["Ti", 0.1455, 0.2764, 0.8872], ["O", 0.965, 0.8164, 0.8634], ["O", 0.8166, 0.0821, 0.7072], ["O", 0.3241, 0.8468, 0.751], ["O", 0.4834, 0.1431, 0.7429], ["O", 0.7855, 0.3691, 0.8353], ["O", 0.3121, 0.6502, 0.96], ["Ti", 0.9308, 0.1171, 0.8313], ["O", 0.4993, 0.4862, 0.9612], ["Ti", 0.9663, 0.438, 0.7499], ["Ti", 0.0812, 0.6998, 0.8857], ["O", 0.2058, 0.6927, 0.6986], ["O", 0.9912, 0.6026, 0.8515], ["O", 0.8561, 0.1403, 0.9604], ["Sc", 0.649, 0.4299, 0.8084], ["O", 0.8017, 0.6235, 0.8125], ["Ti", 0.6052, 0.0885, 0.8133], ["O", 0.9207, 0.8948, 0.9109], ["O", 0.9867, 0.9097, 0.8084], ["O", 0.4493, 0.9343, 0.8032], ["Ti", 0.8371, 0.7015, 0.6916], ["Ti", 0.7875, 0.79, 0.881], ["O", 0.9165, 0.9934, 0.7586], ["Ti", 0.5102, 0.1916, 0.6717], ["Ti", 0.1838, 0.3327, 0.7425], ["Ti", 0.9691, 0.7491, 0.8249], ["O", 0.9836, 0.4559, 0.7913], ["O", 0.1793, 0.1606, 0.9104], ["Ti", 0.6399, 0.3646, 0.7259], ["O", 0.997, 0.4511, 0.9568], ["Sc", 0.369, 0.206, 0.8357], ["O", 0.6887, 0.6043, 0.8894], ["O", 0.2192, 0.199, 0.7564], ["Ti", 0.3366, 0.8444, 0.6727], ["Ti", 0.9872, 0.7988, 0.9414], ["O", 0.9889, 0.2678, 0.7513], ["Ti", 0.6692, 0.2749, 0.865], ["Ti", 0.8086, 0.9676, 0.9388], ["Ti", 0.9962, 0.4606, 0.8295], ["Ti", 0.3598, 0.3506, 0.9409], ["Ti", 0.4822, 0.9865, 0.732], ["O", 0.3191, 0.6795, 0.6531], ["O", 0.94, 0.6416, 0.9132], ["O", 0.7883, 0.3429, 0.7448], ["O", 0.9941, 0.2966, 0.8421], ["O", 0.1933, 0.6183, 0.8955], ["O", 0.449, 0.456, 0.6534], ["O", 0.4178, 0.3608, 0.805], ["O", 0.0283, 0.9892, 0.6523], ["O", 0.0821, 0.1763, 0.8071], ["O", 0.1784, 0.3722, 0.656], ["Sc", 0.2426, 0.3902, 0.8139], ["O", 0.207, 0.3472, 0.9604], ["O", 0.8276, 0.6758, 0.6538], ["O", 0.4796, 0.3092, 0.6997], ["O", 0.3139, 0.4352, 0.9085], ["O", 0.6302, 0.3191, 0.649], ["O", 0.7329, 0.7805, 0.7031], ["O", 0.6787, 0.8347, 0.905], ["O", 0.284, 0.0691, 0.799], ["O", 0.5929, 0.4136, 0.7599], ["O", 0.7657, 0.0858, 0.9099], ["O", 0.4987, 0.0418, 0.9613], ["Ti", 0.1515, 0.7888, 0.7256], ["O", 0.1256, 0.7611, 0.8048], ["Ti", 0.329, 0.3381, 0.6804], ["O", 0.5073, 0.3562, 0.9148], ["Ti", 0.0989, 0.9981, 0.8874], ["O", 0.4853, 0.1056, 0.8466], ["O", 0.1252, 0.8174, 0.9626], ["O", 0.7701, 0.9153, 0.8537], ["O", 0.679, 0.3245, 0.9558], ["O", 0.3171, 0.965, 0.7009], ["Ti", 0.6833, 0.904, 0.6905], ["Sc", 0.187, 0.5045, 0.9356], ["Sc", 0.724, 0.4981, 0.9249], ["O", 0.0044, 0.4025, 0.7047], ["O", 0.6773, 0.8825, 0.6527], ["O", 0.3566, 0.1867, 0.9592], ["O", 0.0335, 0.6248, 0.7423], ["O", 0.1378, 0.912, 0.7576], ["O", 0.4734, 0.8751, 0.8753], ["O", 0.1843, 0.1572, 0.6964], ["Ti", 0.5032, 0.1752, 0.9399], ["O", 0.7589, 0.3512, 0.8993], ["O", 0.1626, 0.8825, 0.9051], ["Ti", 0.2708, 0.8975, 0.7874], ["O", 0.4506, 0.6252, 0.8629], ["Ti", 0.0779, 0.0197, 0.7774], ["Ti", 0.3216, 0.6764, 0.8637], ["Ti", 0.1525, 0.515, 0.6753], ["O", 0.4825, 0.0186, 0.6524], ["O", 0.9595, 0.9486, 0.9609], ["O", 0.7045, 0.1177, 0.8528], ["O", 0.5085, 0.8857, 0.6994]]}, "structure_after_r2scan": {"lattice_angstrom": [[9.567, 5.524, 0.0], [-9.567, 5.524, 0.0], [0.0, 0.0, 45.771]], "sites_fractional": [["Ga", 0.0023, 0.5033, 0.612], ["Ga", 0.1686, 0.8369, 0.6121], ["Ga", 0.0025, 0.001, 0.6131], ["Ga", 0.1682, 0.3402, 0.6151], ["Ga", 0.3335, 0.6693, 0.6124], ["Ga", 0.3343, 0.1692, 0.6125], ["Ga", 0.4959, 0.4977, 0.6147], ["Ga", 0.6682, 0.8388, 0.6135], ["Ga", 0.5005, 0.0051, 0.6121], ["Ga", 0.666, 0.3354, 0.6098], ["Ga", 0.8331, 0.6693, 0.6138], ["Ga", 0.8353, 0.1715, 0.6135], ["N", 0.1678, 0.6703, 0.5983], ["N", 0.3341, 0.0042, 0.5979], ["N", 0.1679, 0.1726, 0.6001], ["N", 0.3336, 0.5035, 0.5992], ["N", 0.5008, 0.8372, 0.5994], ["N", 0.4983, 0.3357, 0.5979], ["N", 0.6639, 0.6679, 0.6007], ["N", 0.837, 0.0046, 0.5998], ["N", 0.6689, 0.1681, 0.5983], ["N", 0.835, 0.5036, 0.5993], ["N", 0.9998, 0.8334, 0.5988], ["N", 0.0019, 0.3359, 0.5991], ["Ga", 0.1671, 0.6674, 0.556], ["Ga", 0.3335, 0.0008, 0.5559], ["Ga", 0.167, 0.1681, 0.557], ["Ga", 0.3333, 0.5001, 0.5567], ["Ga", 0.5, 0.8337, 0.5565], ["Ga", 0.4989, 0.3337, 0.5559], ["Ga", 0.6657, 0.6663, 0.5572], ["Ga", 0.8341, 0.0009, 0.5568], ["Ga", 0.6671, 0.1662, 0.5559], ["Ga", 0.8342, 0.5012, 0.5563], ["Ga", 1.0, 0.8331, 0.5564], ["Ga", 0.0008, 0.3334, 0.5566], ["N", 0.0, 0.5, 0.5423], ["N", 0.1667, 0.8333, 0.5423], ["N", 0.0, 0.0, 0.5423], ["N", 0.1667, 0.3333, 0.5423], ["N", 0.3333, 0.6667, 0.5423], ["N", 0.3333, 0.1667, 0.5423], ["N", 0.5, 0.5, 0.5423], ["N", 0.6667, 0.8333, 0.5423], ["N", 0.5, 0.0, 0.5423], ["N", 0.6667, 0.3333, 0.5423], ["N", 0.8333, 0.6667, 0.5423], ["N", 0.8333, 0.1667, 0.5423], ["Ga", 0.0, 0.5, 0.4995], ["Ga", 0.1667, 0.8333, 0.4995], ["Ga", 0.0, 0.0, 0.4995], ["Ga", 0.1667, 0.3333, 0.4995], ["Ga", 0.3333, 0.6667, 0.4995], ["Ga", 0.3333, 0.1667, 0.4995], ["Ga", 0.5, 0.5, 0.4995], ["Ga", 0.6667, 0.8333, 0.4995], ["Ga", 0.5, 0.0, 0.4995], ["Ga", 0.6667, 0.3333, 0.4995], ["Ga", 0.8333, 0.6667, 0.4995], ["Ga", 0.8333, 0.1667, 0.4995], ["N", 0.1667, 0.6667, 0.4855], ["N", 0.3333, 1.0, 0.4855], ["N", 0.1667, 0.1667, 0.4855], ["N", 0.3333, 0.5, 0.4855], ["N", 0.5, 0.8333, 0.4855], ["N", 0.5, 0.3333, 0.4855], ["N", 0.6667, 0.6667, 0.4855], ["N", 0.8333, 1.0, 0.4855], ["N", 0.6667, 0.1667, 0.4855], ["N", 0.8333, 0.5, 0.4855], ["N", 0.0, 0.8333, 0.4855], ["N", 1.0, 0.3333, 0.4855], ["Ga", 0.1667, 0.6667, 0.4428], ["Ga", 0.3333, 1.0, 0.4428], ["Ga", 0.1667, 0.1667, 0.4428], ["Ga", 0.3333, 0.5, 0.4428], ["Ga", 0.5, 0.8333, 0.4428], ["Ga", 0.5, 0.3333, 0.4428], ["Ga", 0.6667, 0.6667, 0.4428], ["Ga", 0.8333, 1.0, 0.4428], ["Ga", 0.6667, 0.1667, 0.4428], ["Ga", 0.8333, 0.5, 0.4428], ["Ga", 0.0, 0.8333, 0.4428], ["Ga", 1.0, 0.3333, 0.4428], ["N", 0.0, 0.5, 0.4288], ["N", 0.1667, 0.8333, 0.4288], ["N", 0.0, 0.0, 0.4288], ["N", 0.1667, 0.3333, 0.4288], ["N", 0.3333, 0.6667, 0.4288], ["N", 0.3333, 0.1667, 0.4288], ["N", 0.5, 0.5, 0.4288], ["N", 0.6667, 0.8333, 0.4288], ["N", 0.5, 0.0, 0.4288], ["N", 0.6667, 0.3333, 0.4288], ["N", 0.8333, 0.6667, 0.4288], ["N", 0.8333, 0.1667, 0.4288], ["Ga", 0.0, 0.5, 0.386], ["Ga", 0.1667, 0.8333, 0.386], ["Ga", 0.0, 0.0, 0.386], ["Ga", 0.1667, 0.3333, 0.386], ["Ga", 0.3333, 0.6667, 0.386], ["Ga", 0.3333, 0.1667, 0.386], ["Ga", 0.5, 0.5, 0.386], ["Ga", 0.6667, 0.8333, 0.386], ["Ga", 0.5, 0.0, 0.386], ["Ga", 0.6667, 0.3333, 0.386], ["Ga", 0.8333, 0.6667, 0.386], ["Ga", 0.8333, 0.1667, 0.386], ["N", 0.1667, 0.6667, 0.372], ["N", 0.3333, 1.0, 0.372], ["N", 0.1667, 0.1667, 0.372], ["N", 0.3333, 0.5, 0.372], ["N", 0.5, 0.8333, 0.372], ["N", 0.5, 0.3333, 0.372], ["N", 0.6667, 0.6667, 0.372], ["N", 0.8333, 1.0, 0.372], ["N", 0.6667, 0.1667, 0.372], ["N", 0.8333, 0.5, 0.372], ["N", 0.0, 0.8333, 0.372], ["N", 1.0, 0.3333, 0.372], ["H", 0.3333, 1.0, 0.3498], ["H", 0.1667, 0.1667, 0.3498], ["H", 0.3333, 0.5, 0.3498], ["H", 0.5, 0.8333, 0.3498], ["H", 0.6667, 0.6667, 0.3498], ["H", 0.6667, 0.1667, 0.3498], ["H", 0.8333, 0.5, 0.3498], ["H", 0.0, 0.8333, 0.3498], ["H", 1.0, 0.3333, 0.3498], ["Ga", 0.0015, 0.494, 0.9968], ["Ga", 0.1626, 0.8275, 0.0019], ["Ga", 0.9955, 0.9925, 0.0003], ["Ga", 0.1703, 0.3329, 0.0001], ["Ga", 0.3324, 0.6645, 0.9988], ["Ga", 0.3333, 0.1637, 0.0008], ["Ga", 0.5, 0.499, 0.0011], ["Ga", 0.6656, 0.8325, 0.0014], ["Ga", 0.5003, 0.9997, 0.0004], ["Ga", 0.6697, 0.331, 0.9986], ["Ga", 0.8309, 0.6635, 1.0], ["Ga", 0.8375, 0.1616, 0.0003], ["N", 0.1631, 0.6606, 0.0137], ["N", 0.3311, 0.9967, 0.0141], ["N", 0.1651, 0.1618, 0.0132], ["N", 0.3351, 0.4996, 0.0147], ["N", 0.4981, 0.8327, 0.0137], ["N", 0.5031, 0.3307, 0.0138], ["N", 0.6662, 0.6654, 0.0141], ["N", 0.8333, 0.9965, 0.0154], ["N", 0.6711, 0.1664, 0.0134], ["N", 0.8354, 0.4971, 0.0123], ["N", 0.9957, 0.8282, 0.0152], ["N", 0.0025, 0.3306, 0.0136], ["Ga", 0.1658, 0.6648, 0.0562], ["Ga", 0.333, 0.9996, 0.0568], ["Ga", 0.1661, 0.1661, 0.0564], ["Ga", 0.3335, 0.5004, 0.0568], ["Ga", 0.4991, 0.8329, 0.0565], ["Ga", 0.501, 0.3332, 0.0565], ["Ga", 0.6669, 0.6667, 0.0568], ["Ga", 0.8336, 1.0, 0.0572], ["Ga", 0.6677, 0.1671, 0.0563], ["Ga", 0.8343, 0.4996, 0.0558], ["Ga", 0.999, 0.8327, 0.0571], ["Ga", 0.0006, 0.3336, 0.0562], ["N", 0.0, 0.5, 0.0707], ["N", 0.1667, 0.8333, 0.0707], ["N", 0.0, 0.0, 0.0707], ["N", 0.1667, 0.3333, 0.0707], ["N", 0.3333, 0.6667, 0.0707], ["N", 0.3333, 0.1667, 0.0707], ["N", 0.5, 0.5, 0.0707], ["N", 0.6667, 0.8333, 0.0707], ["N", 0.5, 0.0, 0.0707], ["N", 0.6667, 0.3333, 0.0707], ["N", 0.8333, 0.6667, 0.0707], ["N", 0.8333, 0.1667, 0.0707], ["Ga", 0.0, 0.5, 0.1135], ["Ga", 0.1667, 0.8333, 0.1135], ["Ga", 0.0, 0.0, 0.1135], ["Ga", 0.1667, 0.3333, 0.1135], ["Ga", 0.3333, 0.6667, 0.1135], ["Ga", 0.3333, 0.1667, 0.1135], ["Ga", 0.5, 0.5, 0.1135], ["Ga", 0.6667, 0.8333, 0.1135], ["Ga", 0.5, 0.0, 0.1135], ["Ga", 0.6667, 0.3333, 0.1135], ["Ga", 0.8333, 0.6667, 0.1135], ["Ga", 0.8333, 0.1667, 0.1135], ["N", 0.1667, 0.6667, 0.1275], ["N", 0.3333, 1.0, 0.1275], ["N", 0.1667, 0.1667, 0.1275], ["N", 0.3333, 0.5, 0.1275], ["N", 0.5, 0.8333, 0.1275], ["N", 0.5, 0.3333, 0.1275], ["N", 0.6667, 0.6667, 0.1275], ["N", 0.8333, 1.0, 0.1275], ["N", 0.6667, 0.1667, 0.1275], ["N", 0.8333, 0.5, 0.1275], ["N", 0.0, 0.8333, 0.1275], ["N", 1.0, 0.3333, 0.1275], ["Ga", 0.1667, 0.6667, 0.1702], ["Ga", 0.3333, 1.0, 0.1702], ["Ga", 0.1667, 0.1667, 0.1702], ["Ga", 0.3333, 0.5, 0.1702], ["Ga", 0.5, 0.8333, 0.1702], ["Ga", 0.5, 0.3333, 0.1702], ["Ga", 0.6667, 0.6667, 0.1702], ["Ga", 0.8333, 1.0, 0.1702], ["Ga", 0.6667, 0.1667, 0.1702], ["Ga", 0.8333, 0.5, 0.1702], ["Ga", 0.0, 0.8333, 0.1702], ["Ga", 1.0, 0.3333, 0.1702], ["N", 0.0, 0.5, 0.1842], ["N", 0.1667, 0.8333, 0.1842], ["N", 0.0, 0.0, 0.1842], ["N", 0.1667, 0.3333, 0.1842], ["N", 0.3333, 0.6667, 0.1842], ["N", 0.3333, 0.1667, 0.1842], ["N", 0.5, 0.5, 0.1842], ["N", 0.6667, 0.8333, 0.1842], ["N", 0.5, 0.0, 0.1842], ["N", 0.6667, 0.3333, 0.1842], ["N", 0.8333, 0.6667, 0.1842], ["N", 0.8333, 0.1667, 0.1842], ["Ga", 0.0, 0.5, 0.227], ["Ga", 0.1667, 0.8333, 0.227], ["Ga", 0.0, 0.0, 0.227], ["Ga", 0.1667, 0.3333, 0.227], ["Ga", 0.3333, 0.6667, 0.227], ["Ga", 0.3333, 0.1667, 0.227], ["Ga", 0.5, 0.5, 0.227], ["Ga", 0.6667, 0.8333, 0.227], ["Ga", 0.5, 0.0, 0.227], ["Ga", 0.6667, 0.3333, 0.227], ["Ga", 0.8333, 0.6667, 0.227], ["Ga", 0.8333, 0.1667, 0.227], ["N", 0.1667, 0.6667, 0.241], ["N", 0.3333, 1.0, 0.241], ["N", 0.1667, 0.1667, 0.241], ["N", 0.3333, 0.5, 0.241], ["N", 0.5, 0.8333, 0.241], ["N", 0.5, 0.3333, 0.241], ["N", 0.6667, 0.6667, 0.241], ["N", 0.8333, 1.0, 0.241], ["N", 0.6667, 0.1667, 0.241], ["N", 0.8333, 0.5, 0.241], ["N", 0.0, 0.8333, 0.241], ["N", 1.0, 0.3333, 0.241], ["H", 0.3333, 1.0, 0.2632], ["H", 0.1667, 0.1667, 0.2632], ["H", 0.3333, 0.5, 0.2632], ["H", 0.5, 0.8333, 0.2632], ["H", 0.6667, 0.6667, 0.2632], ["H", 0.6667, 0.1667, 0.2632], ["H", 0.8333, 0.5, 0.2632], ["H", 0.0, 0.8333, 0.2632], ["H", 1.0, 0.3333, 0.2632], ["O", 0.6599, 0.2119, 0.6988], ["Ti", 0.158, 0.002, 0.677], ["O", 0.4699, 0.0918, 0.9046], ["O", 0.5757, 0.2237, 0.798], ["O", 0.675, 0.8547, 0.9615], ["O", 0.5591, 0.3692, 0.8515], ["Sc", 0.4075, 0.2315, 0.7687], ["O", 0.2444, 0.0514, 0.8629], ["O", 0.0345, 0.3306, 0.9065], ["O", 0.8222, 0.6561, 0.9589], ["Sc", 0.4747, 0.4713, 0.8792], ["Ti", 0.6667, 0.9705, 0.8795], ["O", 0.024, 0.1058, 0.8659], ["O", 0.7873, 0.0957, 0.8007], ["O", 0.2886, 0.4253, 0.709], ["Ti", 0.8227, 0.0834, 0.7599], ["Ti", 0.8401, 0.2374, 0.6905], ["O", 0.8414, 0.2054, 0.6534], ["Sc", 0.8618, 0.2858, 0.9301], ["O", 0.7643, 0.5275, 0.7086], ["Ti", 0.3695, 0.9813, 0.8743], ["O", 0.6359, 0.0012, 0.7508], ["O", 0.2056, 0.5488, 0.8339], ["O", 0.202, 0.8598, 0.6519], ["O", 0.284, 0.3315, 0.8549], ["O", 0.0313, 0.512, 0.6519], ["O", 0.3339, 0.1604, 0.6539], ["O", 0.0331, 0.8253, 0.7011], ["O", 0.2352, 0.4444, 0.7696], ["O", 0.2354, 0.8071, 0.8598], ["Ti", 0.1445, 0.2802, 0.8868], ["O", 0.9594, 0.8162, 0.8639], ["O", 0.8151, 0.0745, 0.7061], ["O", 0.3222, 0.8424, 0.7519], ["O", 0.4845, 0.1398, 0.7431], ["O", 0.7872, 0.3753, 0.8344], ["O", 0.3119, 0.6517, 0.9601], ["Ti", 0.9325, 0.1208, 0.831], ["O", 0.5008, 0.4865, 0.9608], ["Ti", 0.9682, 0.4341, 0.7501], ["Ti", 0.0757, 0.6992, 0.8864], ["O", 0.2078, 0.6897, 0.6987], ["O", 0.9899, 0.6038, 0.8519], ["O", 0.8524, 0.1416, 0.9603], ["Sc", 0.6462, 0.4323, 0.8072], ["O", 0.8005, 0.6252, 0.8129], ["Ti", 0.603, 0.0909, 0.814], ["O", 0.9142, 0.8988, 0.9107], ["O", 0.9889, 0.9121, 0.8091], ["O", 0.4467, 0.9364, 0.8044], ["Ti", 0.8392, 0.6987, 0.6914], ["Ti", 0.7819, 0.7918, 0.8812], ["O", 0.9111, 0.986, 0.7595], ["Ti", 0.5153, 0.1884, 0.6715], ["Ti", 0.1767, 0.325, 0.7408], ["Ti", 0.9671, 0.7498, 0.8256], ["O", 0.9871, 0.4543, 0.7911], ["O", 0.175, 0.1628, 0.9102], ["Ti", 0.6432, 0.3631, 0.7257], ["O", 0.9963, 0.4518, 0.9568], ["Sc", 0.3654, 0.2076, 0.8352], ["O", 0.6835, 0.6057, 0.8901], ["O", 0.2145, 0.1944, 0.7557], ["Ti", 0.3373, 0.839, 0.673], ["Ti", 0.9876, 0.8027, 0.941], ["O", 0.981, 0.258, 0.7512], ["Ti", 0.6707, 0.2839, 0.8641], ["Ti", 0.8063, 0.9693, 0.9385], ["Ti", 0.9967, 0.4635, 0.8293], ["Ti", 0.3591, 0.3518, 0.9406], ["Ti", 0.4783, 0.981, 0.7322], ["O", 0.3213, 0.6774, 0.6531], ["O", 0.9329, 0.6387, 0.9134], ["O", 0.7901, 0.3428, 0.7455], ["O", 0.9947, 0.3004, 0.842], ["O", 0.1908, 0.6195, 0.8957], ["O", 0.454, 0.456, 0.6536], ["O", 0.4126, 0.3596, 0.8038], ["O", 0.0296, 0.9878, 0.6523], ["O", 0.083, 0.179, 0.8069], ["O", 0.1808, 0.3707, 0.6558], ["Sc", 0.2417, 0.3924, 0.8125], ["O", 0.2067, 0.3485, 0.9603], ["O", 0.8298, 0.6727, 0.6537], ["O", 0.4824, 0.3064, 0.6998], ["O", 0.3113, 0.4357, 0.9084], ["O", 0.6336, 0.3164, 0.649], ["O", 0.7325, 0.774, 0.7032], ["O", 0.6723, 0.8364, 0.9047], ["O", 0.2825, 0.0693, 0.7986], ["O", 0.5931, 0.4117, 0.7597], ["O", 0.7671, 0.0886, 0.9098], ["O", 0.4993, 0.0438, 0.9617], ["Ti", 0.1509, 0.7853, 0.7259], ["O", 0.124, 0.7595, 0.8056], ["Ti", 0.335, 0.3351, 0.6803], ["O", 0.5019, 0.3547, 0.9143], ["Ti", 0.095, 0.0008, 0.8873], ["O", 0.4865, 0.1138, 0.8472], ["O", 0.1219, 0.8168, 0.9629], ["O", 0.7674, 0.919, 0.8537], ["O", 0.675, 0.3271, 0.9561], ["O", 0.3184, 0.9595, 0.7017], ["Ti", 0.6812, 0.8969, 0.6906], ["Sc", 0.1867, 0.5066, 0.9355], ["Sc", 0.7188, 0.5014, 0.9257], ["O", 0.0108, 0.3964, 0.705], ["O", 0.6786, 0.8797, 0.6527], ["O", 0.3548, 0.1879, 0.9595], ["O", 0.0334, 0.6206, 0.742], ["O", 0.1344, 0.9072, 0.7578], ["O", 0.4728, 0.879, 0.8735], ["O", 0.1868, 0.1546, 0.6962], ["Ti", 0.5, 0.1753, 0.9404], ["O", 0.7531, 0.3513, 0.8993], ["O", 0.1454, 0.8796, 0.9067], ["Ti", 0.268, 0.8958, 0.7878], ["O", 0.4476, 0.6284, 0.8636], ["Ti", 0.0761, 0.0169, 0.7773], ["Ti", 0.3185, 0.6788, 0.8635], ["Ti", 0.1546, 0.5115, 0.6751], ["O", 0.4853, 0.0164, 0.6526], ["O", 0.9599, 0.9516, 0.9607], ["O", 0.7038, 0.1246, 0.8533], ["O", 0.507, 0.8805, 0.6995]]}, "definitions": "The barrier for holes is the channel's valence edge less the insulator's, and that for electrons is the insulator's conduction edge less the channel's. By our own rule, the glass's valence edge passes over one filled level for every 20 anions, which in oxides usually puts it 0.2 to 0.7 eV under the highest, and with nitrogen can put it further. Its conduction edge passes over up to as many empty levels that are spread over fewer than ten atoms.", "run_times": ["r²SCAN and HSE06 on the channel's crystal (4 atoms): 11 s on 16 vCPUs (Intel Xeon).", "melt, quench and vibrations of the glass with PET-MAD, 6 runs (116 atoms): 2,890 to 3,212 s each on 4 vCPUs (AMD EPYC).", "r²SCAN relaxation of the glass in the DFT code, 6 runs (116 atoms): 188 to 432 s each on 16 vCPUs (AMD EPYC, Intel Xeon).", "levels of the glass in the DFT code, once with HSE06 and twice with dielectric-dependent PBE0, 6 runs (116 atoms): 326 to 582 s each on 16 vCPUs (AMD EPYC, Intel Xeon).", "melt and quench of the insulator on the channel with PET-MAD, 10 runs (293 atoms): 1,349 to 1,757 s each on 16 vCPUs (AMD EPYC, Intel Xeon).", "r²SCAN relaxation of the stack in the DFT code, 10 runs (383 atoms): 433 to 1,318 s each on 16 vCPUs (Intel Xeon)."]}